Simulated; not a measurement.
{"formula": "K4CaUSi4O14", "space_group": "P-4n2", "property": "orbital make-up of the electronic states", "method": {"name": "r²SCAN, with Löwdin's projections of the states", "program": "our DFT code", "known_error": "In our tests on 61 crystals, our DFT code and VASP agreed within 0.05 eV on a centre and 1 point on a share nine times in ten, but another choice of orbitals often changes a share by 10 to 60% of itself, and typically moves a centre by 0.1 eV, or by 0.3 for an early metal's d and 0.7 for a metal's p."}, "notes": ["Our DFT code projects the states on free atoms' orbitals, made orthogonal by Löwdin's method, and our own script averages over energy, so counts and shares are approximate.", "A shell's centre is the mean energy of the middle 80% of its filled states, over all its element's atoms, and its marks are the means around their 10% and 90% points. Its count includes its share of the bonds, so a formally empty shell has one too.", "What a shell has below the lowest energy that is counted, as in the 2s bands of N, O and F, is left out, so its count can be short.", "Energies are from the valence-band top, and states are counted down to −12 eV, or −17 for K 3p. A shell may have gaps between its marks, so its centre is a mean and needn't be a level. Weight in a distant band can pull a mark far out, and the centre too.", "In reality the 5f states of U are much changed by spin–orbit coupling and by correlation, which are left out, so their figures are only a rough guide.", "The shares of the highest filled and the lowest empty state are means over any states that are degenerate with them. Those within 0.3 eV can differ, since a flatter band nearby can outweigh that state.", "The rest of the states lies in shells that aren't named, such as most elements' outer s, or in no orbital, as between the atoms. Most metals' empty p shells aren't projected on, so their neighbours' counts and shares take in part of that weight.", "The empty d shell of Ca is projected on for the shares, and not for the counts.", "The d shells of Ca and U are wide enough to take in part of the neighbours' states, so their weight in the filled states can be too high.", "The remaining notes are on the crystal's structure and ground state.", "Where empty 5f levels set the gap, that in r²SCAN can be far narrower than a hybrid functional's, and we haven't tested it against measurement.", "With spin–orbit coupling a gap in r²SCAN is usually too narrow, so it needn't be nearer the real one than the gap without."], "caution": "The crystal's structure or ground state is in some doubt; see the notes after the results.", "structure": {"cell": {"a": 9.398, "c": 8.333}, "sites": [["K", "4f", 0.1559, 0.3441, 0.25], ["K", "4g", 0.2887, 0.7887, 0.25], ["Ca", "2a", 0, 0, 0], ["U", "2b", 0, 0, 0.5], ["Si", "8i", 0.117, 0.6189, 0.5531], ["O", "4e", 0, 0, 0.2786], ["O", "4f", 0.3854, 0.1146, 0.25], ["O", "4h", 0, 0.5, 0.0086], ["O", "8i", 0.0523, 0.77, 0.4932], ["O", "8i", 0.0867, 0.7692, 0.018]], "relaxed_in": "r²SCAN", "starting_structure": "a calculated one from the Materials Project"}, "values": {"filled_shells": {"K 3p": {"electrons_per_atom": 6.0, "centre_eV": -11.8, "lower_mark_eV": -12.0, "upper_mark_eV": -11.6}, "U 6d": {"electrons_per_atom": 1.8, "centre_eV": -3.39, "lower_mark_eV": -5.1, "upper_mark_eV": -2.1}, "U 5f": {"electrons_per_atom": 2.5, "centre_eV": -1.93, "lower_mark_eV": -3.5, "upper_mark_eV": -0.5}, "Si 3p": {"electrons_per_atom": 0.9, "centre_eV": -4.15, "lower_mark_eV": -7.4, "upper_mark_eV": -1.2}, "O 2p": {"electrons_per_atom": 5.0, "centre_eV": -2.25, "lower_mark_eV": -5.5, "upper_mark_eV": -0.3}}, "shares_within_0.3_eV_of_the_valence_band_top_percent": {"O 2p": 94, "U 5f": 2, "Si 3p": 1, "Ca 3d": 1, "the rest": 3}, "shares_within_0.3_eV_of_the_conduction_band_bottom_percent": {"U 5f": 100}, "shares_of_the_highest_filled_state_percent": {"O 2p": 96, "Si 3p": 1, "U 6d": 1, "the rest": 2}, "shares_of_the_lowest_empty_state_percent": {"U 5f": 100}}, "ground_state": {"method": "r²SCAN", "program": "our DFT code", "energy_above_hull_meV_per_atom": 0, "magnetic_order": "none"}, "notes_on_the_results": {"notes": ["The highest energy at which K 3p holds most of the states is −11.56 eV, and the next band begins 3.00 eV above that.", "The remaining notes are on the crystal's structure and ground state.", "The ground state's band edges weren't searched for again with spin–orbit coupling, so its gap with that may be too wide."]}, "run_times": {"this_property": ["Our DFT code, r²SCAN single point with density of states, 2 runs (48 atoms, 3×3×3 k-mesh, 252-point k-mesh for the density of states): 2.5 to 3.0 min each on 16 vCPUs (AMD EPYC).", "Of these, the runs added for the analysis of the shells (methods run: r²SCAN) used 39 vCPU-minutes.", "Of these, the runs added for the analysis of the band edges (methods run: r²SCAN) used 48 vCPU-minutes.", "A calculation may also rest on runs that weren't added for it."]}}